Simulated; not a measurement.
{"formula": "Nb3S5", "space_group": "P1", "property": "relaxed structure and formation energy", "method": {"name": "r²SCAN", "program": "dft", "known_error": "On compounds other than oxides and halides in our tests, it missed measured formation enthalpies by 0.06 eV per atom and volumes by 1.6% on average. Its competing phases and elements may have used any of our builds. Put on one zero, their energies agreed within 0.13 meV per atom in nine of ten, but about one magnetic run in fifty ended in another state."}, "notes": ["A learned potential took the relaxation's first steps, and DFT finished it. No distortion of lower symmetry was looked for, except any that an order of spins or orbitals brings, so the crystal may be unstable against one.", "The hull is built from a list of measured and predicted phases of these elements, in the same method. Most of those were relaxed by a learned potential and then loosely by DFT, which in a few left the potential's cell as it was.", "In our tests the cohesive energies of 22 transition metals missed by 0.4 eV per atom on average, and a compound carries its elements' errors in proportion.", "A label such as Nb1 counts that element's sites, in the structure's order.", "The formation energy is relative to bcc Nb and orthorhombic S₈.", "The relaxed crystal is itself among the listed phases, one from the Materials Project."], "caution": "Some of these results are doubtful; see the notes after them.", "structure": {"cell": {"a": 5.837, "b": 7.149, "c": 7.919, "alpha": 108, "beta": 97.22, "gamma": 105.69}, "sites": [["Nb", "1a", 0, 0, 0], ["Nb", "1a", 0.0749, 0.3158, 0.7797], ["Nb", "1a", 0.198, 0.3944, 0.4002], ["Nb", "1a", 0.4052, 0.7924, 0.7971], ["Nb", "1a", 0.5998, 0.1948, 0.1931], ["Nb", "1a", 0.8027, 0.5901, 0.5963], ["S", "1a", 0.0358, 0.6514, 0.9101], ["S", "1a", 0.1035, 0.9506, 0.6919], ["S", "1a", 0.2344, 0.0426, 0.2971], ["S", "1a", 0.3026, 0.3556, 0.0934], ["S", "1a", 0.4515, 0.4376, 0.7014], ["S", "1a", 0.5008, 0.7468, 0.4949], ["S", "1a", 0.6345, 0.8435, 0.0995], ["S", "1a", 0.7029, 0.1535, 0.8904], ["S", "1a", 0.8197, 0.224, 0.4875], ["S", "1a", 0.9032, 0.5509, 0.2964]], "relaxed_in": "r²SCAN", "before_relaxation": {"source": "a calculated one from the Materials Project", "space_group": "P1", "cell": {"a": 5.861, "b": 7.17, "c": 7.943, "alpha": 107.93, "beta": 97.2, "gamma": 105.72}, "sites": [["Nb", "1a", 0, 0, 0], ["Nb", "1a", 0.0753, 0.3155, 0.7795], ["Nb", "1a", 0.1985, 0.394, 0.4003], ["Nb", "1a", 0.4058, 0.7917, 0.797], ["Nb", "1a", 0.5997, 0.1942, 0.1926], ["Nb", "1a", 0.8034, 0.5897, 0.5961], ["S", "1a", 0.036, 0.6512, 0.9103], ["S", "1a", 0.1042, 0.9503, 0.6916], ["S", "1a", 0.2342, 0.0418, 0.2971], ["S", "1a", 0.3032, 0.356, 0.0937], ["S", "1a", 0.4527, 0.4367, 0.7017], ["S", "1a", 0.5017, 0.7465, 0.4948], ["S", "1a", 0.6345, 0.8427, 0.0996], ["S", "1a", 0.7026, 0.1532, 0.8899], ["S", "1a", 0.8197, 0.2228, 0.4871], ["S", "1a", 0.9038, 0.5506, 0.296]]}}, "values": {"formation_energy_eV_per_atom": -1.31, "energy_above_hull_meV_per_atom": 0, "cohesive_energy_eV_per_atom": 5.57, "band_gap_eV": 0.0, "states_at_fermi_level_per_eV_per_atom": 0.06, "unenhanced_sommerfeld_coefficient_mJ_per_K2_per_mol_of_atoms": 0.13, "density_g_per_cm3": 4.95, "volume_Å3_per_atom": 18.41, "magnetic_order": "none", "dimensions_of_bonding": 3, "is_polar": true, "nearest_neighbours_Å": {"Nb–S": 2.37}, "neighbours": {"Nb1, Nb3, Nb4 and Nb6": "6 S at 2.42 to 2.53 Å and 7 Nb at 3.23 to 3.43 Å [NbS₆ trigonal prism]", "Nb2": "6 S at 2.37 to 2.56 Å [NbS₆ octahedron, angles 82 to 97°]", "Nb5": "6 S at 2.44 to 2.50 Å and 6 Nb at 3.33 to 3.40 Å [NbS₆ trigonal prism]", "S1, S5 and S9": "4 Nb at 2.37 to 2.53 Å", "S2, S4 and S8": "4 Nb at 2.49 to 2.56 Å", "S3, S6, S7 and S10": "3 Nb at 2.45 to 2.50 Å"}, "lowest_mixture_of_other_formulas": [{"formula": "Nb5S8", "space_group": "P312", "share_of_atoms": 0.772, "formation_energy_eV_per_atom": -1.313, "structure_is_from": "the Materials Project"}, {"formula": "Nb25S48", "space_group": "Cm", "share_of_atoms": 0.228, "formation_energy_eV_per_atom": -1.236, "structure_is_from": "the Materials Project"}], "energy_above_that_mixture_meV_per_atom": -14}, "notes_on_the_results": {"notes": ["The states at the Fermi level are averaged over about 0.1 eV. Its bands overlap so little that this average may be what gives it most of them, so they and the Sommerfeld coefficient are only rough.", "Through its 6 S, each Nb shares a face with 0 to 1 Nb, edges with 3 to 7 Nb, and corners with 1 to 9 Nb (Nb–S–Nb 133 to 172°).", "No lower state came from starting with parallel or opposed spins. The first, coarse run had moments, which died in the relaxation.", "It has no gap, as the valence and conduction bands overlap, by at least 0.06 eV.", "Its bands, in r²SCAN, touch or overlap only slightly, and that functional can close a real gap."]}, "run_times": {"relaxation_and_ground_state": ["The learned potential PET-MAD, first guess at the structure, which DFT may not use (16 atoms): 11 s on 4 vCPUs (Intel Xeon).", "r²SCAN single point, 13 runs: from 9 s (16 atoms, 120 k-points, light settings) to 58 s (32 atoms, 60 k-points, spin-polarised, light settings) on 16 vCPUs (AMD EPYC), summing to 6.0 min.", "r²SCAN relaxation, 2 runs (16 atoms, 140 k-points, spin-polarised, 5 steps): 59 to 64 s each on 16 vCPUs (AMD EPYC).", "r²SCAN single point with band energies, 3 runs (16 atoms, 175 k-points): from 17 s (bands at 30 k-points) to 51 s (bands at 427 k-points) on 16 vCPUs (AMD EPYC), summing to 91 s.", "Together these used 2.5 vCPU-hours."]}}